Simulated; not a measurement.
{"formula": "KCoScCl6", "space_group": "C2", "property": "relaxed structure and formation energy", "method": {"name": "r²SCAN+U+rVV10 (U = 2.3 eV on Co)", "program": "dft", "known_error": "On oxides and halides with a U in our tests, it missed measured formation enthalpies by 0.03 eV per atom and volumes by 2% on average. Its competing phases and elements may have used any of our builds. Put on one zero, their energies agreed within 0.13 meV per atom in nine of ten, but about one magnetic run in fifty ended in another state."}, "notes": ["A learned potential took the relaxation's first steps, and DFT finished it. No distortion of lower symmetry was looked for, except any that an order of spins or orbitals brings, so the crystal may be unstable against one.", "The hull is built from a list of measured and predicted phases of these elements, in the same method. Most of those were relaxed by a learned potential and then loosely by DFT, which in a few left the potential's cell as it was.", "The energies of the metals with a U, and of O₂, F₂ and Cl₂, each have a shift that is fitted to measured formation enthalpies.", "A label such as Cl1 counts that element's sites, in the structure's order.", "The crystal's structure is within 0.1 Å of space group P312.", "Our list of phases has no other structure of this formula, so none was compared.", "In our tests on five chlorides and bromides, the gap in r²SCAN with a U was up to 1.5 eV too narrow.", "r²SCAN+U+rVV10 can choose the wrong magnetic order, or give one to a crystal that really has none.", "With a U, an order of the d orbitals can distort a crystal far more than it really does."], "caution": "Some of these results are doubtful; see the notes after them.", "structure": {"cell": {"a": 6.389, "b": 11.103, "c": 6.749, "beta": 90.17}, "sites": [["K", "2a", 0, 0, 0], ["Co", "2b", 0, 0.6665, 0.5], ["Sc", "2b", 0, 0.3337, 0.5], ["Cl", "4c", 0.1252, 0.5021, 0.7126], ["Cl", "4c", 0.1808, 0.8146, 0.7085], ["Cl", "4c", 0.1879, 0.1839, 0.71]], "relaxed_in": "r²SCAN+U+rVV10 (U = 2.3 eV on Co)", "before_relaxation": {"source": "a calculated one from the Alexandria database", "space_group": "P312", "cell": {"a": 6.459, "c": 7.035}, "sites": [["K", "1a", 0, 0, 0], ["Co", "1d", "1/3", "2/3", 0.5], ["Sc", "1f", "2/3", "1/3", 0.5], ["Cl", "6l", 0.0059, 0.3769, 0.7021]]}}, "values": {"formation_energy_eV_per_atom": -1.937, "energy_above_hull_meV_per_atom": 13, "band_gap_eV": 3.41, "gap_is_direct": false, "least_direct_gap_eV": 3.55, "density_g_per_cm3": 2.47, "volume_Å3_per_atom": 26.6, "magnetic_order": "ferromagnetic", "kind_of_order_is_decided_in_this_method": false, "net_moment_μB_per_formula_unit": 3.0, "dimensions_of_bonding": 3, "is_polar": false, "nearest_neighbours_Å": {"Co–Cl": 2.45, "Sc–Cl": 2.49, "K–Cl": 3.07}, "neighbours": {"K": "6 Cl (4 at 3.07 and 2 at 3.08 Å) [KCl₆ octahedron, angles 84 to 97°]", "Co": "6 Cl (4 at 2.45 and 2 at 2.46 Å) [CoCl₆ octahedron, angles 84 to 98°]", "Sc": "6 Cl at 2.49 Å [ScCl₆ octahedron, angles 83 to 97°]", "Cl1": "1 Co at 2.45 Å, 1 Sc at 2.49 Å (Co–Cl–Sc 97°) and 1 K at 3.08 Å", "Cl2": "1 Co at 2.45 Å, 1 Sc at 2.49 Å (Co–Cl–Sc 97°) and 1 K at 3.07 Å", "Cl3": "1 Co at 2.46 Å, 1 Sc at 2.49 Å (Co–Cl–Sc 97°) and 1 K at 3.07 Å"}, "shortest_distances_of_other_pairs_Å": {"Co–Sc": 3.69}, "lowest_mixture_of_other_formulas": [{"formula": "K3ScCl6", "space_group": "P2_1/c", "share_of_atoms": 0.37, "formation_energy_eV_per_atom": -2.371, "structure_is_from": "the Materials Project"}, {"formula": "CoCl2", "space_group": "R-3m", "share_of_atoms": 0.333, "formation_energy_eV_per_atom": -1.06, "structure_is_from": "the Materials Project"}, {"formula": "ScCl3", "space_group": "R-3", "share_of_atoms": 0.296, "formation_energy_eV_per_atom": -2.426, "structure_is_from": "the Materials Project"}], "energy_above_that_mixture_meV_per_atom": 13}, "notes_on_the_results": {"notes": ["Another state ties with parallel spins, which are shown by convention.", "The lowest orders that were compared lie within 1 meV per magnetic atom of each other, so in this method the crystal would order only below about 10 K, if at all, unless other pairs of spins couple more strongly.", "The crystal's relaxation began in space group P312 with 9 atoms in the primitive cell, and didn't keep that symmetry.", "Through its 6 Cl, Co shares edges with 3 Sc. Through its 6 Cl, Sc shares edges with 3 Co. That count leaves out K.", "The formation energy is relative to bcc K, Co's fitted energy, hcp Sc (ferromagnetic in r²SCAN+rVV10, unlike the real metal; the moments lower that metal by about 40 meV per Sc atom) and Cl₂'s fitted energy.", "The magnetic order is undecided, since the lowest states are too close to rank with confidence.", "Occupations of the d shells' natural orbitals, out of 1 for each spin, with U = 2.3 eV on Co: Co, majority 1.00 × 5 and minority 0.99 × 2, 0.13 × 2, 0.03.", "The electrons with a U may settle in several states, and this is the lowest that a search found in this cell. The orbitals with a U have less symmetry than the starting structure, and the atoms were free to follow.", "The band gap runs from the top of the valence bands at a point near k = (0.01, 0, 0.24) in the majority spin to the bottom of the conduction bands at the zone-boundary point k = (0, 1, 0) in the other. The least direct gap within one spin lies at Γ. Here k is in the reciprocal axes of the conventional cell."]}, "run_times": {"relaxation_and_ground_state": ["The learned potential PET-OMat, first guess at the structure, which DFT may not use (9 atoms): 10 s on 4 vCPUs (AMD EPYC).", "r²SCAN+U+rVV10 single point (9 atoms, 4×4×4 k-mesh, spin-polarised): 30 s on 4 vCPUs (AMD EPYC).", "r²SCAN+U+rVV10 search for the lowest filling of the orbitals, 4 runs (9 atoms, 12 k-points, spin-polarised, light settings): 33 s to 6.4 min each on 4 vCPUs (Intel Xeon), summing to 15 min.", "r²SCAN+U+rVV10 single point, 15 runs: from 17 s (9 atoms, 36 k-points, light settings) to 70 s (18 atoms, 18 k-points, spin-polarised, light settings) on 4 vCPUs (Intel Xeon), summing to 9.4 min.", "r²SCAN+U+rVV10 single point, 4 runs (18 atoms, spin-polarised, light settings): from 7 s to 18 s (both of those: 24 k-points) on 16 vCPUs, summing to 48 s.", "r²SCAN+U+rVV10 relaxation, 7 runs (spin-polarised): from 11 s (9 atoms, 36 k-points, 5 steps) to 85 s (18 atoms, 90 k-points, 2 steps) on 16 vCPUs, summing to 4.3 min.", "r²SCAN+U+rVV10 single point with band energies, 2 runs (9 atoms, 180 k-points, spin-polarised): 34 s (bands at 35 k-points) and 48 s (bands at 90 k-points) on 16 vCPUs (Intel Xeon).", "Together these used 3.4 vCPU-hours."]}}